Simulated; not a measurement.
{"material": "amorphous Si₉₁Y₉ oxynitride with 17% N", "nominal_atomic_percent": {"N": 10.93, "O": 53.38, "Si": 32.48, "Y": 3.21}, "how_its_cells_were_made": "The learned potential PET-MAD-S 1.6 cooled 6 melts of about 100 atoms (starting temperature 4000 to 4400 K) at 87 to 96 K/ps, with its pressure corrected to DFT's, to 45% of their starting temperature, and then to 300 K in a few ps. VASP, in r²SCAN+rVV10 without spin, then relaxed each glass's atoms and volume at 0 K. Springs kept the hot anions from pairing. So fast a quench leaves more disorder than a real glass has, and the composition may really crystallise or unmix.", "cell": "Number 3 of 6. One cell's values scatter about the glass's.", "atoms_in_the_cell": {"N": 11, "O": 52, "Si": 32, "Y": 3}, "structure": {"method": "A learned potential's quench, last relaxed in r²SCAN+rVV10 by our DFT code.", "cubic_cell_side_angstrom": 11.017, "positions_angstrom": {"N": [[2.41, 5.19, 2.62], [5.84, 5.49, 7.97], [8.81, 2.51, 6.89], [5.57, 3.54, 10.34], [8.27, 8.54, 6.32], [3.57, 10.0, 0.07], [3.77, 6.02, 6.01], [4.42, 7.31, 3.55], [3.64, 10.6, 8.1], [6.13, 4.14, 5.74], [3.71, 1.49, 9.64]], "O": [[10.4, 9.81, 7.63], [4.66, 5.19, 1.35], [6.54, 7.79, 1.61], [4.57, 8.02, 8.41], [4.35, 0.6, 3.97], [6.03, 9.78, 7.06], [2.56, 5.68, 10.85], [7.04, 1.75, 5.15], [7.16, 5.18, 0.88], [1.06, 9.74, 1.1], [0.27, 5.98, 9.71], [0.42, 3.32, 2.62], [9.19, 8.45, 2.55], [7.63, 3.48, 3.34], [4.59, 1.25, 1.3], [7.51, 0.8, 2.68], [1.44, 10.96, 9.81], [9.03, 4.83, 10.31], [2.07, 4.29, 7.33], [3.96, 8.83, 5.94], [10.55, 3.76, 8.53], [9.45, 1.89, 4.13], [10.05, 10.27, 10.44], [1.79, 3.59, 4.93], [9.4, 5.84, 1.85], [7.04, 7.85, 8.66], [10.86, 8.8, 5.31], [0.21, 3.67, 0.06], [10.08, 1.18, 8.81], [2.76, 7.77, 1.62], [3.14, 2.0, 6.8], [5.61, 1.69, 7.65], [8.14, 10.22, 8.63], [8.16, 6.65, 4.2], [1.02, 6.52, 6.21], [2.46, 6.57, 8.35], [2.72, 2.4, 2.89], [5.19, 2.95, 3.42], [5.98, 7.01, 5.72], [3.09, 3.29, 0.55], [10.67, 6.57, 3.92], [1.79, 8.12, 10.26], [6.35, 10.45, 0.15], [1.98, 7.61, 4.13], [9.24, 2.5, 1.5], [6.57, 8.73, 4.09], [0.54, 2.14, 6.79], [0.34, 1.2, 0.9], [5.04, 9.78, 2.36], [9.0, 10.95, 5.67], [8.6, 7.34, 10.84], [5.48, 6.44, 10.36]], "Si": [[9.7, 10.64, 8.85], [5.4, 5.44, 6.39], [9.71, 9.54, 6.17], [1.77, 6.58, 9.79], [3.12, 4.83, 1.06], [10.55, 4.56, 9.91], [7.37, 9.1, 7.73], [10.83, 2.69, 1.27], [5.75, 5.03, 0.15], [8.53, 5.89, 0.46], [5.71, 6.9, 8.85], [1.89, 2.96, 6.43], [4.1, 1.3, 7.93], [8.7, 1.58, 5.53], [4.32, 7.42, 5.23], [5.6, 8.26, 2.74], [3.07, 10.92, 9.71], [4.98, 10.58, 0.9], [4.19, 1.79, 2.94], [4.48, 9.31, 7.44], [10.25, 2.41, 7.72], [7.4, 7.7, 5.1], [2.33, 8.88, 0.56], [2.32, 5.84, 6.94], [9.35, 6.94, 3.04], [0.45, 10.85, 0.09], [0.58, 7.39, 4.93], [2.84, 6.86, 2.96], [4.33, 2.54, 10.81], [1.83, 3.68, 3.32], [6.45, 3.22, 4.42], [8.43, 2.13, 2.85]], "Y": [[8.08, 9.11, 0.77], [6.79, 3.37, 8.0], [6.29, 10.93, 4.23]]}}, "density": {"method": "The volume that VASP's r²SCAN+rVV10 gave after the learned potential's quench.", "known_error": "It was 4% from the measured density (root mean square) in 45 oxide glasses and dense films.", "g_per_cm3": 2.67}, "thermal_conductivity": {"method": "Calculated by the harmonic theory of Allen and Feldman, in r²SCAN+rVV10 without spin, by our plane-wave PAW DFT code. That relaxed the cell's atoms again at its volume, to 0.003 eV/Å, and found its force constants by perturbation theory, at 500 eV and Γ. They were interpolated to 4×4×4 wavevectors, with the long-ranged forces of the Born charges. A mode's diffusivity sums its couplings to the others by the heat flux, and we gave that sum's delta function a Gaussian's standard deviation of 1.6 meV, which is four spacings of the lower half of the modes. The modes have Bose–Einstein statistics, and the structure is frozen at every temperature. Anharmonicity, the long free paths of sound waves, any electrons' heat and a film's interfaces are left out.", "known_error": "It usually reads low, and it failed its check on films. For about 55 bulk oxide glasses at room temperature, it gave a median 0.8 of the measured value, and 0.65 to 1.1 for eight in ten. About a quarter of those were measured as diffusivities, which we multiplied by our own heat capacities. For 19 oxide and nitride films the median was 0.8 too, but that range was 0.5 to 1.6, and it predicted the changes between one laboratory's films no better than assuming none. In–Zn and In–Ga–Zn oxides read 0.45 to 0.75, and no oxide of Hf or Zr could be checked. Other temperatures are nearly unchecked, and the cold values can be much lower still, as Si₃N₄'s was at 100 K.", "at_300_k_w_per_m_k": 0.892, "along_x_y_and_z_at_300_k_w_per_m_k": [0.827, 0.899, 0.95], "by_temperature_w_per_m_k": {"100 K": 0.408, "150 K": 0.59, "200 K": 0.721, "250 K": 0.818, "300 K": 0.892, "400 K": 0.994, "500 K": 1.06, "600 K": 1.1}}, "dielectric_response": {"method": "Perturbation theory in r²SCAN+rVV10 by our DFT code, on a shifted 2×2×2 mesh, with the ions' part from the harmonic modes at Γ. One soft mode can dominate that part in a cell.", "known_error": "These weren't themselves checked against measurements. In 356 oxide cells both constants were a median 2% above those of a method in VASP, whose static constant erred by about 25% against measured oxides. That one was 1.6 to 1.8 times too high for five of nine films with much La or Zr, and only 0.4 to 0.6 of the four highest measured constants, those of Nb₂O₅, SrTa₂O₆, LaLuO₃ and a bismuth borate.", "electronic_dielectric_constant": 2.59, "static_dielectric_constant": 5.55, "mean_born_charges_e": {"N": -2.07, "O": -1.74, "Si": 3.22, "Y": 3.36}}, "run_times": ["r²SCAN+rVV10 relaxation, perturbation theory with a field and Allen–Feldman sums in our DFT code (98 atoms): 398 s on 16 vCPUs (AMD EPYC)."]}